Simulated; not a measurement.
{"material": "amorphous SiO₂/largely crystalline HfO₂ with an oxide layer of 75% Lu and 25% Ba", "family": "dipole layers between amorphous silica and largely crystalline hafnia", "design": {"dopant": "Lu", "codopant": "Ba", "share": 25}, "added_cations_1e14_per_cm2": {"Ba": 1.81, "Lu": 5.44}, "method": "Learned potentials made this structure. NEP89 quenched the two films, and PET-MAD relaxed them, and then, with every mass set to 25 u, melted the middle of the stack at 5000 K, held it at 3200 K for 4.5 ps, cooled it to 1400 K in 9 ps and then to 100 K, and relaxed it. r²SCAN at 500 eV (PAW, Γ point, dipole correction) then relaxed it for up to 12 steps, towards 0.12 eV/Å. Atoms tagged 0 stayed where the potentials put them, and those tagged 2 moved as one body. The undoped stacks' and crystalline oxides' values were calculated beforehand in the DFT code, with the same PAW files. A threshold shift is the vacuum step of a blank, which is the same stack with a layer of HfO₂, less this stack's.", "check_against_measurements": "This method missed its check: for six elements, differences between mean shifts were 0.32 V off, where 0.25 was allowed and predicting no change gives 0.44. That supports a large change's direction, and not its size. The other quantities are unchecked. No measured shift was compared for Ba. No measured shift was compared for Lu.", "limits": "There is no silicon channel, gate metal or fixed charge, and the layer was put at the interface by hand. The potentials have no explicit long-range electrostatics. PET-MAD's energies favour large dipoles more than r²SCAN's do, so it probably exaggerates differences between layers. The slab's free faces can set its gap. The melt's height is fixed by an assumed volume for each oxide, which the added thickness mostly repeats.", "note": "This is one small glass. Its step scatters from glass to glass by 0.6 to 1.2 V, depending on the layer, so only the mean of many is a prediction. A state's shares are as the DFT code divides it among the atoms, and another division would give other shares.", "zero_of_the_shifts": "The blank only adds HfO₂ to HfO₂, which should shift nothing, yet its vacuum step lies 0.26 ± 0.05 V from that of the stack with no layer, for an unknown cause. So the zero of these shifts is unsure by about that much, and those from the blank were mostly more negative than the measured ones.", "threshold_shift_of_all_cells_V": {"mean": -0.548, "standard_error": 0.073, "cells": 128, "mean_from_the_stack_with_no_layer": -0.284}, "r2SCAN": {"vacuum_step_hafnia_less_silica_eV": -1.518, "slab_gap_eV": 3.906, "highest_filled_state_shares": {"Si": 0.0, "O": 0.77, "Hf": 0.01, "Lu": 0.21, "Ba": 0.01}, "lowest_empty_state_shares": {"Si": 0.0, "O": 0.41, "Hf": 0.59, "Lu": 0.0, "Ba": 0.0}, "threshold_shift_V": 0.039, "largest_force_left_eV_per_angstrom": 2.123, "dopants": {"Ba": {"effective_coordination_number": 6.48, "oxygen_bond_angstrom": 2.784, "share_of_its_oxygens_on_Si": 0.38, "share_of_its_oxygens_on_Hf": 0.54}, "Lu": {"effective_coordination_number": 4.79, "oxygen_bond_angstrom": 2.17, "share_of_its_oxygens_on_Si": 0.48, "share_of_its_oxygens_on_Hf": 0.43}}, "Si_O_Si_bridges": 43, "oxygens_on_one_Si": 10, "O_O_bonds": 0}, "structure_from_the_learned_potentials": {"cell_angstrom": [10.5, 10.5, 29.0], "elements": "Si O Si O O O O O O Si O O Si O O O Si O O O Si O O O Si O O O O O Si O Si Si Si Si Si Si O O O O O Si Si O O O Si O O Si O Si Si O O Si O Si O O O O Si O O O O O Si O O Hf O O O O O O O O Hf Hf O Hf O O Hf O O O O O O O O O Hf Hf Hf Hf Hf Hf Hf O Hf O O O O O Hf Hf Hf Hf O O O Hf O O O Hf O O O Hf O O O O O Hf Hf O O O O Hf O Hf O O Lu O Lu O O O Lu O Ba Lu O O Ba Lu O O O Lu O", "tags": "0010100110000100011111110000010100001110001101101101011001100100011011102112212211121121212121122212121112211112112122112222112222121221121212211111111111111111111", "positions_angstrom": [[4.132, 8.754, 5.799], [2.688, 8.373, 5.098], [0.39, 9.171, 12.335], [7.721, 10.191, 6.161], [7.809, 7.309, 12.457], [3.812, 10.216, 6.407], [1.936, 1.716, 5.918], [4.081, 2.834, 10.031], [3.986, 10.415, 14.908], [5.612, 3.394, 6.511], [0.353, 2.418, 8.008], [10.269, 0.332, 6.514], [8.254, 7.881, 8.335], [9.287, 2.93, 10.204], [8.756, 3.938, 7.77], [3.432, 5.638, 8.218], [9.342, 2.672, 8.601], [0.645, 2.797, 12.356], [4.279, 9.07, 11.92], [4.734, 0.306, 10.054], [4.254, 1.115, 13.793], [6.717, 3.012, 10.297], [2.896, 4.268, 12.127], [1.509, 6.137, 9.86], [0.407, 1.832, 6.469], [3.043, 1.366, 8.187], [9.001, 9.326, 8.318], [4.945, 4.82, 6.088], [0.233, 7.231, 5.419], [1.695, 8.547, 11.604], [9.237, 6.753, 5.857], [3.428, 7.911, 9.731], [8.638, 3.799, 6.143], [2.546, 6.866, 8.842], [3.883, 5.871, 6.663], [1.753, 7.31, 5.945], [3.21, 8.015, 11.337], [4.261, 5.136, 12.102], [2.223, 1.225, 10.62], [9.83, 2.774, 5.642], [2.514, 5.866, 5.767], [5.71, 3.415, 8.116], [0.466, 0.334, 12.263], [1.599, 1.517, 12.064], [7.04, 8.724, 5.941], [5.094, 5.016, 10.638], [0.447, 8.83, 13.891], [8.46, 1.379, 8.123], [5.387, 3.694, 9.71], [7.822, 2.566, 12.579], [4.424, 7.41, 6.687], [8.011, 8.367, 11.272], [5.634, 8.903, 5.137], [8.565, 5.876, 12.78], [7.986, 3.352, 11.191], [9.16, 6.843, 7.48], [8.917, 5.226, 5.43], [3.547, 1.374, 9.705], [7.972, 7.538, 9.869], [3.354, 1.25, 6.619], [6.888, 8.104, 7.463], [9.493, 8.986, 11.517], [7.098, 3.296, 5.846], [4.581, 2.198, 6.107], [8.854, 0.055, 7.273], [0.116, 0.984, 15.055], [5.319, 0.772, 12.611], [1.863, 7.658, 7.564], [8.236, 4.913, 11.488], [4.751, 2.351, 14.678], [5.351, 10.16, 11.422], [8.114, 7.74, 5.195], [9.268, 1.536, 23.848], [7.12, 1.394, 18.316], [8.173, 5.108, 20.198], [6.459, 1.533, 23.898], [9.269, 5.038, 23.846], [8.177, 8.497, 20.25], [1.529, 3.285, 22.087], [4.025, 8.534, 23.849], [5.497, 8.55, 20.094], [0.191, 4.951, 19.844], [1.657, 8.479, 18.398], [0.064, 10.283, 23.475], [8.25, 6.864, 18.144], [4.194, 3.339, 19.851], [4.02, 1.541, 23.844], [6.252, 4.774, 16.482], [7.897, 1.535, 22.375], [6.461, 1.888, 16.563], [4.06, 6.784, 21.89], [3.018, 3.322, 18.279], [9.275, 8.536, 23.849], [5.445, 4.892, 19.555], [3.005, 6.657, 18.194], [4.016, 5.038, 23.85], [6.458, 5.034, 23.9], [4.054, 3.292, 21.889], [6.98, 5.202, 18.253], [5.314, 6.785, 23.475], [6.934, 8.544, 18.661], [2.648, 5.036, 22.373], [9.482, 3.26, 19.764], [9.588, 6.741, 19.754], [4.308, 6.783, 19.718], [6.78, 3.285, 22.086], [0.066, 6.785, 23.471], [2.191, 1.542, 16.525], [8.299, 10.19, 18.249], [8.172, 1.501, 20.217], [1.7, 8.492, 16.412], [9.306, 3.284, 21.892], [1.635, 5.028, 18.346], [1.71, 1.469, 18.573], [7.896, 5.035, 22.375], [4.38, 10.268, 19.759], [9.308, 10.283, 21.891], [1.21, 5.036, 23.896], [0.449, 6.779, 18.159], [9.658, 10.269, 19.791], [1.209, 1.534, 23.902], [6.466, 8.536, 23.901], [6.783, 10.284, 22.083], [5.309, 3.285, 23.473], [5.398, 1.736, 19.402], [5.707, 6.974, 18.138], [6.784, 6.786, 22.088], [5.316, 10.283, 23.473], [1.533, 10.285, 22.087], [4.059, 10.282, 21.892], [1.47, 4.878, 16.316], [9.309, 6.786, 21.889], [0.355, 3.086, 18.085], [2.652, 8.536, 22.375], [2.645, 1.536, 22.376], [2.972, 1.503, 20.254], [2.944, 5.074, 20.241], [1.535, 6.787, 22.081], [0.197, 1.55, 20.042], [0.06, 3.284, 23.475], [0.196, 8.49, 19.97], [7.901, 8.535, 22.376], [1.216, 8.534, 23.898], [2.983, 8.53, 20.113], [4.435, 1.157, 16.598], [5.752, 10.154, 18.087], [1.716, 10.191, 15.208], [10.21, 5.974, 12.783], [6.845, 9.525, 11.259], [8.016, 5.442, 14.208], [0.47, 2.918, 15.982], [3.162, 10.372, 18.205], [10.241, 6.83, 15.488], [9.536, 1.756, 13.486], [5.184, 4.943, 13.408], [9.064, 3.099, 15.037], [4.096, 5.941, 15.634], [6.877, 3.648, 14.759], [3.55, 6.667, 12.155], [0.59, 10.288, 18.265], [2.709, 1.256, 13.22], [1.05, 4.917, 11.491], [8.017, 3.325, 18.319]]}, "structure_after_r2SCAN": {"cell_angstrom": [10.5, 10.5, 29.0], "elements": "Si O Si O O O O O O Si O O Si O O O Si O O O Si O O O Si O O O O O Si O Si Si Si Si Si Si O O O O O Si Si O O O Si O O Si O Si Si O O Si O Si O O O O Si O O O O O Si O O Hf O O O O O O O O Hf Hf O Hf O O Hf O O O O O O O O O Hf Hf Hf Hf Hf Hf Hf O Hf O O O O O Hf Hf Hf Hf O O O Hf O O O Hf O O O Hf O O O O O Hf Hf O O O O Hf O Hf O O Lu O Lu O O O Lu O Ba Lu O O Ba Lu O O O Lu O", "tags": "0010100110000100011111110000010100001110001101101101011001100100011011102112212211121121212121122212121112211112112122112222112222121221121212211111111111111111111", "positions_angstrom": [[4.132, 8.754, 5.799], [2.688, 8.373, 5.098], [0.611, 9.075, 12.404], [7.721, 10.191, 6.161], [7.889, 7.349, 12.473], [3.812, 10.216, 6.407], [1.936, 1.716, 5.918], [4.193, 2.671, 10.125], [4.672, 10.225, 14.397], [5.612, 3.394, 6.511], [0.353, 2.418, 8.008], [10.269, 0.332, 6.514], [8.254, 7.881, 8.335], [9.369, 2.96, 10.204], [8.756, 3.938, 7.77], [3.432, 5.638, 8.218], [9.342, 2.672, 8.601], [1.187, 2.654, 11.79], [4.504, 9.271, 11.628], [5.16, 0.265, 9.609], [4.677, 1.016, 13.405], [6.802, 2.981, 10.371], [3.031, 4.7, 12.249], [1.516, 6.123, 9.822], [0.407, 1.832, 6.469], [3.043, 1.366, 8.187], [9.001, 9.326, 8.318], [4.945, 4.82, 6.088], [0.233, 7.231, 5.419], [1.99, 8.422, 11.792], [9.237, 6.753, 5.857], [3.479, 7.895, 9.682], [8.638, 3.799, 6.143], [2.546, 6.866, 8.842], [3.883, 5.871, 6.663], [1.753, 7.31, 5.945], [3.494, 8.08, 11.289], [4.498, 5.284, 12.01], [2.671, 0.646, 10.545], [9.83, 2.774, 5.642], [2.514, 5.866, 5.767], [5.71, 3.415, 8.116], [0.796, 0.229, 12.275], [1.972, 1.26, 11.842], [7.04, 8.724, 5.941], [5.142, 5.0, 10.504], [0.629, 8.818, 13.975], [8.46, 1.379, 8.123], [5.458, 3.61, 9.723], [8.219, 2.696, 12.664], [4.424, 7.41, 6.687], [8.248, 8.331, 11.256], [5.634, 8.903, 5.137], [8.698, 5.916, 12.685], [8.103, 3.4, 11.197], [9.16, 6.843, 7.48], [8.917, 5.226, 5.43], [3.823, 1.204, 9.574], [8.114, 7.475, 9.87], [3.354, 1.25, 6.619], [6.888, 8.104, 7.463], [9.756, 8.878, 11.512], [7.098, 3.296, 5.846], [4.581, 2.198, 6.107], [8.854, 0.055, 7.273], [0.794, 1.284, 14.921], [5.635, 0.936, 12.106], [1.863, 7.658, 7.564], [8.167, 4.967, 11.455], [5.228, 2.231, 14.307], [5.682, 10.197, 11.055], [8.114, 7.74, 5.195], [10.488, 1.494, 23.21], [8.26, 1.39, 17.537], [9.336, 5.028, 19.548], [7.678, 1.492, 23.26], [10.488, 4.996, 23.208], [9.359, 8.474, 19.589], [2.748, 3.243, 21.449], [5.244, 8.493, 23.211], [6.712, 8.531, 19.471], [1.343, 4.922, 19.32], [2.823, 8.423, 17.854], [1.283, 10.241, 22.837], [9.366, 6.779, 17.506], [5.41, 3.297, 19.2], [5.239, 1.499, 23.206], [6.804, 4.508, 16.297], [9.116, 1.494, 21.737], [7.488, 1.817, 15.766], [5.28, 6.742, 21.252], [4.118, 3.246, 17.744], [10.494, 8.495, 23.211], [6.651, 4.908, 19.115], [4.161, 6.708, 17.704], [5.236, 4.997, 23.212], [7.678, 4.992, 23.262], [5.273, 3.25, 21.251], [8.001, 5.127, 17.654], [6.533, 6.743, 22.837], [8.104, 8.504, 17.993], [3.867, 4.994, 21.735], [10.629, 3.255, 19.08], [10.724, 6.699, 19.12], [5.523, 6.765, 19.14], [7.999, 3.244, 21.448], [1.285, 6.743, 22.833], [3.273, 1.41, 16.018], [9.408, 10.166, 17.554], [9.317, 1.465, 19.51], [2.956, 8.395, 15.892], [10.525, 3.242, 21.254], [2.839, 5.019, 17.858], [2.836, 1.471, 18.008], [9.115, 4.994, 21.737], [5.553, 10.21, 19.161], [10.528, 10.242, 21.253], [2.429, 4.994, 23.258], [1.595, 6.723, 17.618], [10.77, 10.24, 19.103], [2.428, 1.492, 23.264], [7.685, 8.495, 23.263], [8.002, 10.242, 21.445], [6.528, 3.244, 22.835], [6.571, 1.71, 18.642], [6.836, 6.961, 17.505], [8.004, 6.745, 21.45], [6.536, 10.242, 22.835], [2.752, 10.244, 21.449], [5.278, 10.24, 21.254], [2.869, 5.021, 15.853], [10.528, 6.745, 21.251], [1.569, 3.172, 17.474], [3.871, 8.495, 21.737], [3.864, 1.494, 21.738], [4.189, 1.457, 19.64], [4.152, 5.029, 19.622], [2.754, 6.745, 21.443], [1.334, 1.5, 19.393], [1.279, 3.242, 22.837], [1.347, 8.502, 19.353], [9.12, 8.494, 21.738], [2.435, 8.492, 23.26], [4.184, 8.521, 19.562], [5.45, 0.841, 16.068], [6.862, 10.085, 17.391], [2.184, 10.206, 15.092], [10.29, 6.129, 12.434], [7.162, 9.546, 11.096], [8.384, 5.323, 14.157], [2.075, 3.104, 15.305], [4.269, 10.276, 17.676], [11.064, 6.362, 15.054], [10.206, 2.244, 13.504], [5.496, 4.934, 13.209], [10.956, 3.83, 14.32], [4.961, 6.675, 15.173], [6.819, 3.656, 14.32], [4.205, 6.887, 12.088], [1.708, 10.251, 17.504], [3.074, 1.275, 13.068], [1.161, 4.869, 11.422], [9.147, 3.3, 17.602]]}, "run_times": ["melt and quench of 2 cells with the learned potential PET-MAD, 64 runs (163 atoms): 1,997 to 6,034 s each on 4 vCPUs (AMD EPYC, Intel Xeon).", "r²SCAN relaxation, 128 runs (163 atoms): 150 to 2,032 s each on 16 vCPUs (AMD EPYC, Intel Xeon).", "HSE06 single point, 4 runs (163 atoms): 460 to 1,134 s each on 16 vCPUs (AMD EPYC, Intel Xeon)."]}